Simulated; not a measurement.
{"formula": "LaMg2TaN4", "space_group": "Pmn2_1", "property": "piezoelectric response", "method": {"name": "r²SCAN, from the Berry phases and stresses of strained cells, the Born charges and the vibrations at Γ, at 0 K", "program": "dft", "known_error": "In our tests of r²SCAN on three crystals like wurtzite, d₃₃ was 2 to 20% from the measured one, and a soft crystal's coefficients, or those whose electrons' and atoms' parts largely cancel, can be much further off."}, "notes": ["The coefficients are the independent ones of one domain, in Voigt's notation, with x along a and y in the plane of a and b. e is for a held strain, and d for a free crystal. Both change sign in the inverted crystal.", "The values leave out spin–orbit coupling.", "The remaining notes are on the crystal's structure and ground state.", "The gap in r²SCAN is typically 20 to 30% too narrow, by our tests."], "values": {"largest_longitudinal_e_C_per_m2": 1.09, "largest_longitudinal_d_pC_per_N": 13.0, "largest_shear_d_pC_per_N": 17.5, "size_of_hydrostatic_d_pC_per_N": 0.8, "largest_longitudinal_g_mV_m_per_N": 88.2, "largest_thickness_coupling_k2_percent": 5.2, "largest_shear_thickness_coupling_k2_percent": 10.1, "largest_clamped_film_e31f_C_per_m2": 1.22, "largest_harvesting_figure_GPa": 11.1, "e_C_per_m2": {"e15": 0.12, "e24": 0.57, "e31": 0.53, "e32": 0.52, "e33": -1.09}, "d_pC_per_N": {"d15": 1.8, "d24": 13.6, "d31": 6.5, "d32": 5.7, "d33": -13.0}, "elastic_constants_GPa": {"C11": 201, "C12": 111, "C13": 109, "C22": 133, "C23": 73.8, "C33": 170, "C44": 41.8, "C55": 63.5, "C66": 55.9}}, "structure": {"cell": {"a": 7.399, "b": 5.925, "c": 5.478}, "sites": [["La", "2a", 0, 0.1785, 0], ["Mg", "4b", 0.2493, 0.3316, 0.4849], ["Ta", "2a", 0, 0.8061, 0.4801], ["N", "2a", 0, 0.1348, 0.5342], ["N", "2a", 0, 0.7853, 0.1264], ["N", "4b", 0.2159, 0.6612, 0.6066]], "relaxed_in": "r²SCAN", "starting_structure": "a calculated one from the Alexandria database"}, "ground_state": {"method": "r²SCAN", "program": "dft", "energy_above_hull_meV_per_atom": 15, "magnetic_order": "none"}, "notes_on_the_results": {"notes": ["The longitudinal e is largest in size along c, at −1.09 C/m². Of that, +0.71 comes from the electrons with the atoms held, and −1.80 from the atoms' shifts.", "A plate's most nearly longitudinal thickness vibration has a coupling k² of up to 5.2%, with the plate's normal along c. Along it, the static permittivity with the cell held is 14.4, and the stiffness against stretching is 170 GPa. A shear thickness vibration's k² is up to 10.1%, with the normal along (x, y, z) = (0.00, 0.56, 0.83). Its motion is along (x, y, z) = (0.00, 0.87, −0.49), with an e of 0.72 C/m² in size and a stiffness at zero field of 38.8 GPa. The static permittivity along that normal is 13.4.", "In a film that its substrate holds in the plane, the transverse coefficient e₃₁,f, which is the charge on its faces for a stretch in the plane, is up to 1.22 C/m² in size, with the film's normal along c. With that normal, e₃₁,f is +1.22 C/m² for a stretch along (x, y, z) = (1.00, 0.00, 0.00), against +0.99 for one across that. Of the +1.22, −0.89 comes from the electrons with the atoms held, and +2.11 from the atoms' shifts. The harvesting figure e₃₁,f²/ε is up to 11.1 GPa, with the normal along c, where the film's relative permittivity is 15.2.", "In size, the largest longitudinal d is 13.0 pC/N, along c. The largest voltage coefficient g of a plate with electrodes on its faces, which is d over the free crystal's permittivity, both along its normal, is 88.2 mV m/N, along c. The largest shear coefficient of any cut is 17.5 pC/N in size, with the field along (x, y, z) = (0.00, 0.52, 0.86), and the shear in a plane that contains the field. The hydrostatic coefficient, which is the polarisation that an equal pressure on all sides gives, is 0.8 pC/N in size. For a field along the polar axis, in whichever sense gives the larger result, the least of the three principal strain coefficients is −6.5 pC/N."]}, "run_times": {"this_property": ["r²SCAN DFPT Γ-point phonons, permittivity and Born charges with their ground state (16 atoms, 36 k-points, further k-points of its own for the field's response): 78 s on 16 vCPUs (Intel Xeon).", "r²SCAN single point with Berry-phase polarisation, 7 runs (16 atoms, 100 k-points): 15 to 48 s each on 4 vCPUs, summing to 3.2 min.", "Together these used 34 vCPU-minutes."]}}